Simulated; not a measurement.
{"formula": "BaIrAl2", "space_group": "Cmcm", "property": "phonon-limited electrical resistivity", "method": {"name": "Harmonic phonons and their coupling to the electrons by linear response in PBEsol, with spin–orbit coupling, and then the Boltzmann equation, whose result our own script scales to the converged plasma energy", "program": "dft", "known_error": "In our tests on 16 heavy metals it gave 0.6 to 1.3 times the measured resistivities, and typically 0.85 times."}, "notes": ["The mesh of phonons stands for a supercell 11 Å wide. The electrons' smearing of 0.4 eV, with which the phonons were calculated, can hide a weak charge-density wave. For the sums over the Fermi surface, the phonons and their coupling were interpolated onto a much denser mesh.", "The resistivity that is given without an axis is the inverse of the conductivity's mean over directions, the mean free path is a mean too, and the plasma energy a root mean square.", "In our tests on 19 superconductors, which were without spin–orbit coupling, λ in PBEsol missed the value inferred from experiment by a factor of 1.4 on average.", "It's in PBEsol since we don't run r²SCAN's linear response with spin–orbit coupling."], "caution": "Some of these results are doubtful; see the notes after them.", "structure": {"cell": {"a": 4.276, "b": 12.299, "c": 7.306}, "sites": [["Ba", "4c", 0, 0.043, 0.25], ["Ir", "4c", 0, 0.7827, 0.25], ["Al", "8f", 0, 0.3054, 0.0642]], "relaxed_in": "r²SCAN", "starting_structure": "a calculated one from the Alexandria database"}, "values": {"resistivity_300K_microohm_cm": 45, "resistivity_by_axis_300K_microohm_cm": {"a": 32, "b": 120, "c": 37}, "resistivity_rise_300K_percent_per_K": 0.36, "resistivity_77K_microohm_cm": 7.8, "resistivity_of_8nm_wire_along_best_of_three_axes_300K_microohm_cm": 46, "current_weighted_mean_free_path_300K_nm": 5.7, "drude_lifetime_300K_fs": 11, "electronic_thermal_conductivity_by_wiedemann_franz_300K_W_per_m_K": 16, "plasma_energy_eV": 3.2, "plasma_energy_by_axis_eV": {"a": 3.8, "b": 2.0, "c": 3.5}, "root_mean_square_fermi_speed_1e6_m_per_s": 0.43, "states_of_both_spins_at_fermi_level_per_eV_per_atom": 0.49, "electron_phonon_coupling_lambda": 0.42, "transport_electron_phonon_coupling": 0.42, "phonon_energy_below_which_half_of_the_transport_coupling_lies_meV": 12, "phonon_energy_below_which_half_of_the_resistivity_at_77K_lies_meV": 9.3}, "ground_state": {"method": "r²SCAN", "program": "dft", "energy_above_hull_meV_per_atom": 0, "magnetic_order": "none"}, "notes_on_the_results": {"notes": ["A separate calculation in r²SCAN, without spin–orbit coupling, gave 30 μΩ cm at 300 K, so either value may be well off.", "The values aren't for the structure given, but for the one to which it relaxes again in PBEsol without spin–orbit coupling, where its volume is 3.8% smaller and its cell's proportions change by 2%.", "In μΩ cm, the resistivity is 1207 times the transport coupling, λ_tr, over the square of the plasma energy in eV, times 0.95 for how fully 300 K excites the phonons, and times 0.95 for the rest: the current favours the states that scatter least, and the bands change within kT of the Fermi level. The rise with temperature and the value at 77 K are by Ziman's formula, which at 77 K lay 10 to 80% above the full Boltzmann equation in our tests.", "The wire is a square one along a, the best of three directions at right angles, whose walls scatter every electron diffusely. Wires in other directions may differ: in our two tests on cubic metals, they gave up to 7% more in NiAl, and about twice as much in ReO₃.", "The mean free path isn't scaled to the converged plasma energy, and its convergence with the mesh for the Fermi surface wasn't checked. With an eighth of the points on the mesh for the Fermi surface, the resistivity comes out within 1%, and the wire's differs by under 1%. The density of states on the mesh for the Fermi surface is 4% above the converged one, so λ is probably about as much too high. The figure that is given for the states at the Fermi level is the converged one, and not the mesh's. The phonons' own mesh wasn't refined. At q = (0, 0, 0.5), q = (0, 1, 0), q = (0.5, 0.5, 0) and q = (0.5, 0.5, 0.5) in the reciprocal axes of the cell that is given, where a distortion would double the primitive cell, the phonons are merely interpolated, so an instability there could be missed."]}, "run_times": {"this_property": ["PBEsol single point, 2 runs (8 atoms): 9 s (48 k-points) and 18 s (540 k-points) on 4 vCPUs (Intel Xeon).", "PBEsol relaxation (8 atoms, 225 k-points, 6 steps): 18 s on 4 vCPUs (Intel Xeon).", "PBEsol+SOC DFPT electron–phonon coupling with its ground state, Boltzmann resistivity and Eliashberg equations (8 atoms, 162 k-points, 6-point q-mesh, 3,072-point fine k- and q-mesh): 2.0 h on 60 vCPUs (Intel Xeon).", "Together these used 121 vCPU-hours."]}}